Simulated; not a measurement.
{"material": "amorphous Si₀.₉Al₀.₁N₁.₃ on Ga₂AsSb", "family": "amorphous insulators on silicon, germanium and other cubic channels", "design": {"channel": "Ga2AsSb", "host": "Si", "guest": "Al", "share": 0.1, "nitrogen": 1}, "what": "one periodic stack of amorphous Si₀.₉Al₀.₁N₁.₃ and Ga₂AsSb(001), with two interfaces", "formula": "Al8Ga48As20N112Sb20Si72", "method": "A stack is periodic, with two abrupt interfaces on Ga₂AsSb(001), and has no native oxide, interlayer, hydrogen or fixed charge. Both of the channel's faces end in Ga. The insulator has just enough extra anions to take the electrons of the faces' cut bonds. The channel is an unstrained, ordered cell of eight atoms, and not a random alloy. The insulator was melted and quenched between the faces by the learned potential PET-MAD, with every mass set to 25 u, under restraints that keep the channel whole, its back bonds free of anions, the anions apart and the film unpolarised. Then r²SCAN relaxed it for up to about eight steps at one k-point, with the channel's inner planes held, and lined up the two sides by the potentials at their atoms. The insulator's edges are medians over 6 cells of the glass alone, which PET-MAD quenched and r²SCAN relaxed. They are from PBE0 with 1/ε∞ of exact exchange, in one snapshot of PET-MAD's zero-point and 300 K vibrations. The channel's edges are HSE06's at r²SCAN's lattice, with the valence edge raised as spin–orbit coupling raises r²SCAN's. The code is our DFT code, but for the channel's lattice and spin–orbit shift and the glass's ε∞, which are VASP's.", "check_against_measurements": {"summary": "This method failed its check, against internal photoemission from one group on 12 channels and photoemission from seven groups on silicon. Between channels, a change in the insulator's conduction edge over the channel's valence edge was 0.68 eV off (root mean square), where 0.5 was allowed and predicting no change gives 0.70. A change of insulator was 0.69 eV off for electrons, against 0.64, and 0.87 for holes, against 0.92. Without silica, both were about twice as far off as predicting no change. Against internal photoemission, the conduction edges of insulators other than silica lay 0.5 eV too low on silicon, on average, and 0.5 eV too high on germanium. Barriers for holes were 0.7 eV too high on average, and Al₂O₃'s and HfO₂'s on silicon 0.9 to 2.3 eV too high. Nine of the alloy channels weren't compared, SiGe among them. The channel's gap, which the barrier for electrons subtracts, is unchecked, as are the density, the permittivity and the bonds.", "properties": {}}, "caveats": ["The potential feels no long-range field, and it sets where the ions near the interface end up, and so the interface's dipole. Melting eight pairs again in r²SCAN moved their mean barriers by up to 0.7 eV, and the standard errors leave that out.", "A stack has a gap if r²SCAN gives it over 0.3 eV at its one k-point. The others are averaged in, and the mean is unsound if they are the majority.", "By our own rule, a cell is partly crystallised if its cations' strongest Bragg peak is over half a perfect crystal's. Glassy ones have 0.15 to 0.4 of it, and some lie between.", "The hybrid's gaps of these glasses can miss those of real films by about 2 eV either way. Silica's is 9.9 eV against a measured 8.9 (Afanas'ev and Stesmans, 2000)."], "this_stack": {"electron_barrier_ev": 2.917, "hole_barrier_ev": 1.42, "r2scan_gap_at_one_k_point_ev": 0.107}, "mean_of_all_stacks": {"electron_barrier_ev": 2.517, "hole_barrier_ev": 1.819, "percent_with_a_gap": 60.0}, "partly_crystallised": false, "strongest_bragg_peak_of_the_cations": 0.193, "mean_atom_of_the_channel_faces": {"bonds_to_insulator_anions": 1.688, "bonds_to_insulator_cations": 0.375, "bonds_along_the_face": 0.0, "share_with_under_four_bonds": 0.375}, "largest_force_left_ev_angstrom": 0.097, "quench_ps": 13.8, "structure_from_learned_potential": {"lattice_angstrom": [[11.814, 0.0, 0.0], [0.0, 11.814, 0.0], [0.0, 0.0, 32.954]], "sites_fractional": [["Ga", 0.0123, 0.9965, 0.4333], ["Ga", 0.2253, 0.3062, 0.4561], ["Ga", 0.012, 0.4922, 0.4522], ["Ga", 0.2698, 0.7976, 0.4306], ["Ga", 0.4917, 0.9996, 0.4315], ["Ga", 0.7464, 0.2953, 0.4545], ["Ga", 0.4394, 0.5177, 0.4771], ["Ga", 0.744, 0.7842, 0.4551], ["As", 0.1212, 0.3885, 0.3993], ["Sb", 0.3559, 0.154, 0.4059], ["As", 0.123, 0.8777, 0.3899], ["Sb", 0.3779, 0.6214, 0.4068], ["As", 0.6136, 0.3907, 0.407], ["Sb", 0.8636, 0.1368, 0.407], ["As", 0.6276, 0.8752, 0.3992], ["Sb", 0.8726, 0.6351, 0.4106], ["Ga", 0.0058, 0.2476, 0.359], ["Ga", 0.25, 0.0154, 0.3556], ["Ga", 0.9985, 0.738, 0.3569], ["Ga", 0.244, 0.5067, 0.3574], ["Ga", 0.5163, 0.2582, 0.361], ["Ga", 0.745, 0.006, 0.3576], ["Ga", 0.5111, 0.7449, 0.358], ["Ga", 0.7408, 0.5025, 0.3627], ["As", 0.125, 0.125, 0.3137], ["Sb", 0.375, 0.375, 0.3137], ["As", 0.125, 0.625, 0.3137], ["Sb", 0.375, 0.875, 0.3137], ["As", 0.625, 0.125, 0.3137], ["Sb", 0.875, 0.375, 0.3137], ["As", 0.625, 0.625, 0.3137], ["Sb", 0.875, 0.875, 0.3137], ["Ga", 0.0087, 0.0, 0.2689], ["Ga", 0.2413, 0.25, 0.2689], ["Ga", 0.0087, 0.5, 0.2689], ["Ga", 0.2413, 0.75, 0.2689], ["Ga", 0.5087, 0.0, 0.2689], ["Ga", 0.7413, 0.25, 0.2689], ["Ga", 0.5087, 0.5, 0.2689], ["Ga", 0.7413, 0.75, 0.2689], ["As", 0.125, 0.375, 0.2241], ["Sb", 0.375, 0.125, 0.2241], ["As", 0.125, 0.875, 0.2241], ["Sb", 0.375, 0.625, 0.2241], ["As", 0.625, 0.375, 0.2241], ["Sb", 0.875, 0.125, 0.2241], ["As", 0.625, 0.875, 0.2241], ["Sb", 0.875, 0.625, 0.2241], ["Ga", 0.0087, 0.25, 0.1792], ["Ga", 0.2413, 0.0, 0.1792], ["Ga", 0.0087, 0.75, 0.1792], ["Ga", 0.2413, 0.5, 0.1792], ["Ga", 0.5087, 0.25, 0.1792], ["Ga", 0.7413, 0.0, 0.1792], ["Ga", 0.5087, 0.75, 0.1792], ["Ga", 0.7413, 0.5, 0.1792], ["As", 0.125, 0.125, 0.1344], ["Sb", 0.375, 0.375, 0.1344], ["As", 0.125, 0.625, 0.1344], ["Sb", 0.375, 0.875, 0.1344], ["As", 0.625, 0.125, 0.1344], ["Sb", 0.875, 0.375, 0.1344], ["As", 0.625, 0.625, 0.1344], ["Sb", 0.875, 0.875, 0.1344], ["Ga", 0.0166, 0.9984, 0.0899], ["Ga", 0.2467, 0.2428, 0.0841], ["Ga", 0.0016, 0.5151, 0.0857], ["Ga", 0.2417, 0.7493, 0.0919], ["Ga", 0.505, 0.0059, 0.0894], ["Ga", 0.7345, 0.2483, 0.0897], ["Ga", 0.5161, 0.4901, 0.0898], ["Ga", 0.7503, 0.7393, 0.0894], ["As", 0.1247, 0.3704, 0.0396], ["Sb", 0.3894, 0.1149, 0.0329], ["As", 0.1613, 0.8944, 0.0487], ["Sb", 0.3676, 0.6136, 0.0492], ["As", 0.6275, 0.3731, 0.0408], ["Sb", 0.8591, 0.107, 0.0475], ["As", 0.6136, 0.86, 0.0514], ["Sb", 0.89, 0.6503, 0.0354], ["Ga", 0.9529, 0.2754, 0.0116], ["Ga", 0.3047, 0.9458, 0.9834], ["Ga", 0.0603, 0.8025, 0.9961], ["Ga", 0.2562, 0.5996, 0.9828], ["Ga", 0.5144, 0.2582, 0.9863], ["Ga", 0.7551, 0.9421, 0.0101], ["Ga", 0.4922, 0.745, 0.0056], ["Ga", 0.7702, 0.4825, 0.0015], ["Si", 0.7509, 0.6153, 0.7618], ["N", 0.8472, 0.9498, 0.8965], ["N", 0.5803, 0.507, 0.8778], ["N", 0.3902, 0.4392, 0.6157], ["N", 0.7065, 0.7992, 0.5739], ["Si", 0.8927, 0.3409, 0.5798], ["Si", 0.9217, 0.2934, 0.7734], ["N", 0.2086, 0.4082, 0.7017], ["N", 0.595, 0.4077, 0.708], ["N", 0.897, 0.1577, 0.6298], ["Al", 0.0507, 0.1219, 0.7159], ["N", 0.4126, 0.0359, 0.6606], ["N", 0.5141, 0.3824, 0.5451], ["N", 0.1584, 0.8092, 0.8772], ["N", 0.0316, 0.8036, 0.6278], ["Al", 0.646, 0.7843, 0.8583], ["N", 0.6693, 0.2181, 0.4975], ["N", 0.5553, 0.8435, 0.9042], ["Si", 0.938, 0.0409, 0.8712], ["N", 0.5279, 0.0963, 0.5586], ["N", 0.8508, 0.2906, 0.9041], ["Si", 0.0724, 0.0536, 0.9493], ["N", 0.4677, 0.1655, 0.8429], ["Si", 0.3382, 0.0802, 0.8408], ["Si", 0.4061, 0.6949, 0.7101], ["N", 0.0117, 0.9806, 0.8339], ["Si", 0.4356, 0.6889, 0.8008], ["N", 0.0801, 0.9738, 0.7542], ["Si", 0.6617, 0.0743, 0.731], ["Si", 0.8033, 0.2546, 0.8542], ["N", 0.437, 0.5427, 0.8068], ["N", 0.9767, 0.9785, 0.5656], ["N", 0.8833, 0.383, 0.9793], ["Si", 0.2012, 0.6876, 0.7752], ["Al", 0.6734, 0.7791, 0.9381], ["N", 0.401, 0.8264, 0.967], ["N", 0.2844, 0.2687, 0.9505], ["Si", 0.0896, 0.4868, 0.6083], ["N", 0.0423, 0.3725, 0.7648], ["Si", 0.8923, 0.1009, 0.5806], ["Si", 0.3411, 0.8484, 0.5753], ["N", 0.7708, 0.5664, 0.7115], ["N", 0.1844, 0.42, 0.5748], ["N", 0.2573, 0.3587, 0.8037], ["Si", 0.2712, 0.2793, 0.6884], ["Si", 0.8839, 0.6572, 0.8888], ["Si", 0.132, 0.6982, 0.6175], ["Si", 0.0577, 0.4661, 0.892], ["N", 0.0124, 0.2707, 0.6942], ["Si", 0.0617, 0.3987, 0.7137], ["N", 0.2587, 0.661, 0.7264], ["Si", 0.2228, 0.9839, 0.7617], ["N", 0.5607, 0.6682, 0.95], ["Si", 0.5802, 0.8115, 0.7353], ["Si", 0.4208, 0.9153, 0.5056], ["N", 0.7014, 0.4732, 0.5102], ["Si", 0.68, 0.3315, 0.6292], ["Si", 0.6219, 0.0919, 0.5998], ["N", 0.1769, 0.5792, 0.6435], ["Si", 0.746, 0.3877, 0.7989], ["Si", 0.0199, 0.646, 0.5352], ["Si", 0.8532, 0.0506, 0.6657], ["N", 0.3153, 0.9043, 0.4676], ["N", 0.7956, 0.3524, 0.751], ["Si", 0.2913, 0.1382, 0.923], ["N", 0.1588, 0.7119, 0.964], ["N", 0.7798, 0.8503, 0.9667], ["N", 0.7017, 0.752, 0.7589], ["Si", 0.491, 0.9078, 0.6496], ["N", 0.4732, 0.7264, 0.7537], ["Si", 0.9536, 0.8653, 0.6659], ["Si", 0.3737, 0.3732, 0.9276], ["N", 0.2755, 0.0556, 0.7981], ["N", 0.664, 0.706, 0.4983], ["N", 0.9617, 0.7446, 0.9211], ["N", 0.6872, 0.5232, 0.7979], ["N", 0.2215, 0.1482, 0.7076], ["Si", 0.1506, 0.3048, 0.9681], ["N", 0.4224, 0.2973, 0.6939], ["N", 0.7521, 0.0993, 0.6961], ["Si", 0.9718, 0.0262, 0.7868], ["N", 0.9193, 0.5149, 0.899], ["Al", 0.6611, 0.3361, 0.5362], ["Si", 0.4897, 0.9712, 0.8952], ["Si", 0.9943, 0.8494, 0.7472], ["N", 0.8309, 0.9147, 0.643], ["Si", 0.8411, 0.4956, 0.5138], ["N", 0.6138, 0.0599, 0.8895], ["N", 0.0738, 0.7692, 0.7831], ["N", 0.9386, 0.4273, 0.5425], ["N", 0.9564, 0.7662, 0.7057], ["Si", 0.4872, 0.4461, 0.6681], ["Si", 0.0629, 0.8656, 0.5821], ["Si", 0.841, 0.4209, 0.9308], ["N", 0.4292, 0.8025, 0.5353], ["N", 0.8338, 0.86, 0.499], ["N", 0.0166, 0.1143, 0.9046], ["Si", 0.4026, 0.3163, 0.524], ["N", 0.4281, 0.1893, 0.4994], ["N", 0.1488, 0.58, 0.8958], ["N", 0.4387, 0.8254, 0.611], ["Si", 0.3047, 0.0344, 0.6947], ["N", 0.5896, 0.2109, 0.6279], ["N", 0.4032, 0.5623, 0.6853], ["Si", 0.1722, 0.436, 0.5224], ["Si", 0.5242, 0.3031, 0.7329], ["N", 0.5927, 0.4497, 0.63], ["N", 0.5449, 0.6002, 0.5631], ["N", 0.0055, 0.5189, 0.697], ["N", 0.7367, 0.6902, 0.8953], ["N", 0.6337, 0.9443, 0.7499], ["Si", 0.1091, 0.7158, 0.9147], ["N", 0.9295, 0.2168, 0.5498], ["Si", 0.9173, 0.6129, 0.7151], ["N", 0.8726, 0.3397, 0.8207], ["Si", 0.2326, 0.3194, 0.8557], ["Si", 0.9729, 0.31, 0.5124], ["Si", 0.7431, 0.4207, 0.7077], ["Si", 0.1252, 0.4268, 0.8014], ["Si", 0.7331, 0.914, 0.6052], ["N", 0.1261, 0.5711, 0.795], ["N", 0.8245, 0.113, 0.8492], ["Si", 0.9615, 0.9075, 0.5173], ["N", 0.2874, 0.9214, 0.7227], ["N", 0.3162, 0.9933, 0.5407], ["N", 0.1125, 0.3173, 0.4977], ["N", 0.3747, 0.9385, 0.8629], ["Al", 0.0428, 0.8296, 0.8401], ["N", 0.8962, 0.6188, 0.7677], ["N", 0.8744, 0.6363, 0.5237], ["N", 0.3142, 0.4107, 0.4949], ["N", 0.0488, 0.1924, 0.9712], ["Si", 0.4539, 0.7504, 0.9266], ["Si", 0.7421, 0.8806, 0.7806], ["N", 0.6087, 0.9652, 0.6265], ["N", 0.749, 0.3327, 0.5832], ["Si", 0.3852, 0.4155, 0.8022], ["N", 0.7072, 0.9044, 0.8311], ["N", 0.5076, 0.8064, 0.6882], ["Si", 0.605, 0.5815, 0.516], ["N", 0.7224, 0.4911, 0.9459], ["N", 0.5329, 0.9917, 0.4862], ["N", 0.3579, 0.6949, 0.8918], ["Si", 0.2949, 0.8047, 0.8599], ["Si", 0.7351, 0.0069, 0.8669], ["Si", 0.9235, 0.2894, 0.6553], ["Si", 0.5622, 0.1262, 0.5075], ["N", 0.0026, 0.935, 0.964], ["N", 0.302, 0.7448, 0.81], ["N", 0.9819, 0.0033, 0.6842], ["N", 0.0398, 0.7939, 0.5353], ["N", 0.7875, 0.3459, 0.6651], ["Al", 0.5445, 0.756, 0.5732], ["N", 0.7537, 0.0475, 0.5793], ["N", 0.2064, 0.8132, 0.5891], ["N", 0.4276, 0.0842, 0.9215], ["Al", 0.2028, 0.9606, 0.5012], ["N", 0.0974, 0.5538, 0.5013], ["Si", 0.8971, 0.8717, 0.9365], ["N", 0.3368, 0.5077, 0.9458], ["Si", 0.2923, 0.3408, 0.6002], ["N", 0.9468, 0.699, 0.8443], ["N", 0.584, 0.1771, 0.754], ["N", 0.4799, 0.3306, 0.7819], ["N", 0.5033, 0.2969, 0.9278], ["N", 0.8876, 0.3817, 0.4727], ["N", 0.3268, 0.415, 0.879], ["Al", 0.4419, 0.1934, 0.6489], ["N", 0.057, 0.9804, 0.4861], ["N", 0.0753, 0.3586, 0.9273], ["Si", 0.2514, 0.5475, 0.6891], ["Si", 0.6395, 0.5707, 0.9164], ["Si", 0.5745, 0.559, 0.8317], ["N", 0.0988, 0.3841, 0.8509], ["N", 0.5522, 0.7031, 0.8292], ["N", 0.2598, 0.1796, 0.8728], ["Si", 0.5539, 0.2239, 0.8059], ["Si", 0.7728, 0.753, 0.5301], ["N", 0.3247, 0.2487, 0.5609], ["N", 0.8795, 0.9172, 0.7698], ["N", 0.2839, 0.2468, 0.6381], ["Si", 0.9809, 0.2437, 0.9237], ["N", 0.9594, 0.1551, 0.7663], ["N", 0.9824, 0.3819, 0.6188], ["Si", 0.9982, 0.6463, 0.8006], ["Si", 0.5071, 0.4745, 0.5876], ["N", 0.6705, 0.2862, 0.8294], ["Si", 0.2948, 0.5571, 0.8983], ["Si", 0.3864, 0.1246, 0.5475], ["N", 0.2147, 0.0341, 0.9462], ["Si", 0.5181, 0.1755, 0.8951], ["N", 0.0582, 0.6115, 0.5834]]}, "structure_after_r2scan": {"lattice_angstrom": [[11.814, 0.0, 0.0], [0.0, 11.814, 0.0], [0.0, 0.0, 32.954]], "sites_fractional": [["Ga", 0.0091, 0.9922, 0.4344], ["Ga", 0.2201, 0.3015, 0.456], ["Ga", 0.0048, 0.4909, 0.4522], ["Ga", 0.2655, 0.7948, 0.4305], ["Ga", 0.4779, 0.9916, 0.4338], ["Ga", 0.7438, 0.2906, 0.4551], ["Ga", 0.4302, 0.5185, 0.4786], ["Ga", 0.7365, 0.7858, 0.4566], ["As", 0.1168, 0.3886, 0.3999], ["Sb", 0.3552, 0.1543, 0.4072], ["As", 0.1214, 0.8787, 0.3894], ["Sb", 0.3732, 0.6184, 0.4076], ["As", 0.6133, 0.3903, 0.4076], ["Sb", 0.8614, 0.1338, 0.4081], ["As", 0.621, 0.8748, 0.4002], ["Sb", 0.8694, 0.6366, 0.4117], ["Ga", 0.0042, 0.2456, 0.3594], ["Ga", 0.2506, 0.0169, 0.3561], ["Ga", 0.9968, 0.7362, 0.3571], ["Ga", 0.2414, 0.5047, 0.3575], ["Ga", 0.5162, 0.2596, 0.361], ["Ga", 0.7421, 0.0037, 0.3581], ["Ga", 0.5084, 0.7424, 0.3585], ["Ga", 0.7407, 0.5019, 0.3628], ["As", 0.125, 0.125, 0.3137], ["Sb", 0.375, 0.375, 0.3137], ["As", 0.125, 0.625, 0.3137], ["Sb", 0.375, 0.875, 0.3137], ["As", 0.625, 0.125, 0.3137], ["Sb", 0.875, 0.375, 0.3137], ["As", 0.625, 0.625, 0.3137], ["Sb", 0.875, 0.875, 0.3137], ["Ga", 0.0087, 0.0, 0.2689], ["Ga", 0.2413, 0.25, 0.2689], ["Ga", 0.0087, 0.5, 0.2689], ["Ga", 0.2413, 0.75, 0.2689], ["Ga", 0.5087, 0.0, 0.2689], ["Ga", 0.7413, 0.25, 0.2689], ["Ga", 0.5087, 0.5, 0.2689], ["Ga", 0.7413, 0.75, 0.2689], ["As", 0.125, 0.375, 0.2241], ["Sb", 0.375, 0.125, 0.2241], ["As", 0.125, 0.875, 0.2241], ["Sb", 0.375, 0.625, 0.2241], ["As", 0.625, 0.375, 0.2241], ["Sb", 0.875, 0.125, 0.2241], ["As", 0.625, 0.875, 0.2241], ["Sb", 0.875, 0.625, 0.2241], ["Ga", 0.0087, 0.25, 0.1792], ["Ga", 0.2413, 0.0, 0.1792], ["Ga", 0.0087, 0.75, 0.1792], ["Ga", 0.2413, 0.5, 0.1792], ["Ga", 0.5087, 0.25, 0.1792], ["Ga", 0.7413, 0.0, 0.1792], ["Ga", 0.5087, 0.75, 0.1792], ["Ga", 0.7413, 0.5, 0.1792], ["As", 0.125, 0.125, 0.1344], ["Sb", 0.375, 0.375, 0.1344], ["As", 0.125, 0.625, 0.1344], ["Sb", 0.375, 0.875, 0.1344], ["As", 0.625, 0.125, 0.1344], ["Sb", 0.875, 0.375, 0.1344], ["As", 0.625, 0.625, 0.1344], ["Sb", 0.875, 0.875, 0.1344], ["Ga", 0.0168, 0.9978, 0.0902], ["Ga", 0.2475, 0.2415, 0.0843], ["Ga", 0.0031, 0.514, 0.086], ["Ga", 0.2432, 0.7483, 0.0924], ["Ga", 0.5076, 0.004, 0.09], ["Ga", 0.7351, 0.2464, 0.0899], ["Ga", 0.5165, 0.4888, 0.0903], ["Ga", 0.7527, 0.7375, 0.0899], ["As", 0.1272, 0.3698, 0.0406], ["Sb", 0.3907, 0.1112, 0.0341], ["As", 0.1629, 0.895, 0.0498], ["Sb", 0.3672, 0.6101, 0.0504], ["As", 0.6284, 0.373, 0.0416], ["Sb", 0.86, 0.1063, 0.0473], ["As", 0.6151, 0.8566, 0.0523], ["Sb", 0.8928, 0.6499, 0.0357], ["Ga", 0.9561, 0.2745, 0.013], ["Ga", 0.3068, 0.9421, 0.9849], ["Ga", 0.0618, 0.8011, 0.9977], ["Ga", 0.2601, 0.5989, 0.9837], ["Ga", 0.5146, 0.2556, 0.9882], ["Ga", 0.7557, 0.9406, 0.0107], ["Ga", 0.496, 0.7389, 0.007], ["Ga", 0.7712, 0.4821, 0.0033], ["Si", 0.7515, 0.6092, 0.7636], ["N", 0.8484, 0.9467, 0.8984], ["N", 0.5791, 0.5036, 0.8799], ["N", 0.3644, 0.4497, 0.6053], ["N", 0.7045, 0.7911, 0.5755], ["Si", 0.8844, 0.3354, 0.5803], ["Si", 0.9232, 0.2884, 0.7754], ["N", 0.2085, 0.4029, 0.7039], ["N", 0.5992, 0.4035, 0.7142], ["N", 0.8945, 0.1501, 0.6313], ["Al", 0.049, 0.1168, 0.7171], ["N", 0.4121, 0.0315, 0.6621], ["N", 0.5101, 0.3718, 0.5469], ["N", 0.1601, 0.8053, 0.8788], ["N", 0.0329, 0.7991, 0.6296], ["Al", 0.6461, 0.7805, 0.8595], ["N", 0.6683, 0.2124, 0.4987], ["N", 0.5569, 0.8399, 0.9059], ["Si", 0.9398, 0.0366, 0.8725], ["N", 0.526, 0.0908, 0.5599], ["N", 0.8535, 0.2872, 0.9068], ["Si", 0.0737, 0.0505, 0.951], ["N", 0.4694, 0.1602, 0.8455], ["Si", 0.3391, 0.0764, 0.8428], ["Si", 0.406, 0.6891, 0.7113], ["N", 0.0133, 0.976, 0.8355], ["Si", 0.4363, 0.6836, 0.8022], ["N", 0.0809, 0.969, 0.756], ["Si", 0.6621, 0.0671, 0.7327], ["Si", 0.8056, 0.2509, 0.8566], ["N", 0.4368, 0.5377, 0.8089], ["N", 0.976, 0.9734, 0.5669], ["N", 0.8852, 0.384, 0.9823], ["Si", 0.202, 0.6833, 0.7765], ["Al", 0.6746, 0.776, 0.9395], ["N", 0.402, 0.8208, 0.9695], ["N", 0.2879, 0.2661, 0.9531], ["Si", 0.0792, 0.4791, 0.6089], ["N", 0.0429, 0.3681, 0.7662], ["Si", 0.89, 0.0939, 0.5814], ["Si", 0.3385, 0.8395, 0.5753], ["N", 0.7726, 0.5604, 0.7131], ["N", 0.1693, 0.4071, 0.5751], ["N", 0.2581, 0.3549, 0.8053], ["Si", 0.2744, 0.2776, 0.6904], ["Si", 0.886, 0.654, 0.8903], ["Si", 0.1298, 0.6916, 0.6179], ["Si", 0.0596, 0.4633, 0.8935], ["N", 0.0083, 0.2657, 0.6953], ["Si", 0.0616, 0.3914, 0.7149], ["N", 0.2594, 0.6558, 0.7275], ["Si", 0.2228, 0.9803, 0.7642], ["N", 0.5626, 0.665, 0.9522], ["Si", 0.58, 0.8045, 0.7365], ["Si", 0.4215, 0.9063, 0.5066], ["N", 0.6965, 0.4676, 0.5108], ["Si", 0.6725, 0.3209, 0.6302], ["Si", 0.6198, 0.082, 0.6003], ["N", 0.1707, 0.5722, 0.6455], ["Si", 0.748, 0.3826, 0.801], ["Si", 0.0144, 0.6394, 0.536], ["Si", 0.8523, 0.0434, 0.6671], ["N", 0.3196, 0.9025, 0.4669], ["N", 0.7981, 0.3474, 0.7532], ["Si", 0.2938, 0.1349, 0.9251], ["N", 0.1595, 0.7098, 0.966], ["N", 0.782, 0.8454, 0.9684], ["N", 0.7012, 0.7455, 0.7608], ["Si", 0.4888, 0.901, 0.6501], ["N", 0.4753, 0.7161, 0.7548], ["Si", 0.9526, 0.8589, 0.6668], ["Si", 0.3763, 0.3701, 0.9291], ["N", 0.2743, 0.0544, 0.8003], ["N", 0.6608, 0.7016, 0.4996], ["N", 0.9635, 0.741, 0.923], ["N", 0.689, 0.5179, 0.8003], ["N", 0.2223, 0.1462, 0.7071], ["Si", 0.153, 0.3019, 0.9688], ["N", 0.4265, 0.2957, 0.6976], ["N", 0.756, 0.0941, 0.6994], ["Si", 0.9723, 0.0212, 0.7884], ["N", 0.9219, 0.5126, 0.9015], ["Al", 0.657, 0.331, 0.5365], ["Si", 0.4915, 0.9672, 0.8965], ["Si", 0.9939, 0.8456, 0.748], ["N", 0.8291, 0.9078, 0.6448], ["Si", 0.8359, 0.49, 0.5132], ["N", 0.6166, 0.0559, 0.892], ["N", 0.0745, 0.765, 0.7844], ["N", 0.9306, 0.4217, 0.5435], ["N", 0.9556, 0.7606, 0.7072], ["Si", 0.4954, 0.4393, 0.6788], ["Si", 0.0605, 0.8593, 0.5829], ["Si", 0.8443, 0.4186, 0.9331], ["N", 0.4273, 0.7921, 0.5359], ["N", 0.8305, 0.8557, 0.5007], ["N", 0.0178, 0.1094, 0.9064], ["Si", 0.3979, 0.3089, 0.5244], ["N", 0.4276, 0.1819, 0.5006], ["N", 0.1518, 0.5758, 0.8987], ["N", 0.435, 0.8201, 0.6118], ["Si", 0.305, 0.0302, 0.696], ["N", 0.5897, 0.199, 0.6303], ["N", 0.4023, 0.5517, 0.6875], ["Si", 0.1651, 0.4289, 0.522], ["Si", 0.5278, 0.2942, 0.7371], ["N", 0.5653, 0.4289, 0.6327], ["N", 0.5462, 0.5927, 0.5648], ["N", 0.0062, 0.514, 0.6992], ["N", 0.7378, 0.6861, 0.8969], ["N", 0.6332, 0.9371, 0.7512], ["Si", 0.1113, 0.7126, 0.9162], ["N", 0.9233, 0.2119, 0.5513], ["Si", 0.9171, 0.6107, 0.7163], ["N", 0.8746, 0.335, 0.8229], ["Si", 0.2338, 0.316, 0.8572], ["Si", 0.9666, 0.3052, 0.513], ["Si", 0.7464, 0.4147, 0.71], ["Si", 0.1261, 0.4227, 0.8027], ["Si", 0.7318, 0.9061, 0.6065], ["N", 0.1276, 0.567, 0.7967], ["N", 0.8265, 0.1098, 0.8516], ["Si", 0.9597, 0.9013, 0.5183], ["N", 0.2911, 0.9211, 0.7257], ["N", 0.3159, 0.9833, 0.5416], ["N", 0.1065, 0.3094, 0.4984], ["N", 0.3752, 0.9351, 0.865], ["Al", 0.0455, 0.8253, 0.8411], ["N", 0.897, 0.6129, 0.7691], ["N", 0.8697, 0.6295, 0.5248], ["N", 0.3086, 0.4053, 0.4968], ["N", 0.0513, 0.1898, 0.9727], ["Si", 0.4553, 0.7471, 0.9283], ["Si", 0.7421, 0.8747, 0.782], ["N", 0.6077, 0.9573, 0.6282], ["N", 0.7407, 0.3311, 0.5848], ["Si", 0.3859, 0.4112, 0.803], ["N", 0.708, 0.9004, 0.8327], ["N", 0.5042, 0.8009, 0.6898], ["Si", 0.6001, 0.576, 0.5156], ["N", 0.7242, 0.4881, 0.9476], ["N", 0.5324, 0.9842, 0.4876], ["N", 0.359, 0.6917, 0.8938], ["Si", 0.2967, 0.8006, 0.8613], ["Si", 0.737, 0.0033, 0.8684], ["Si", 0.9176, 0.2818, 0.6563], ["Si", 0.5621, 0.1186, 0.5082], ["N", 0.0032, 0.9325, 0.9662], ["N", 0.303, 0.7409, 0.8113], ["N", 0.9807, 0.9957, 0.6864], ["N", 0.0326, 0.7861, 0.5376], ["N", 0.7803, 0.3398, 0.6666], ["Al", 0.5437, 0.7496, 0.5739], ["N", 0.7522, 0.0396, 0.5812], ["N", 0.2043, 0.8035, 0.5895], ["N", 0.4299, 0.0792, 0.9239], ["Al", 0.2057, 0.9621, 0.4995], ["N", 0.0914, 0.5476, 0.5024], ["Si", 0.8992, 0.8683, 0.9379], ["N", 0.342, 0.5052, 0.9478], ["Si", 0.2826, 0.3333, 0.5974], ["N", 0.9496, 0.6946, 0.8459], ["N", 0.5875, 0.1701, 0.7574], ["N", 0.483, 0.325, 0.7852], ["N", 0.5051, 0.2922, 0.9299], ["N", 0.8831, 0.3782, 0.4736], ["N", 0.3261, 0.4104, 0.8814], ["Al", 0.4451, 0.187, 0.6507], ["N", 0.0571, 0.9718, 0.487], ["N", 0.0765, 0.3562, 0.9291], ["Si", 0.2488, 0.5416, 0.6904], ["Si", 0.6421, 0.5675, 0.9177], ["Si", 0.5751, 0.5545, 0.8334], ["N", 0.1, 0.3811, 0.8525], ["N", 0.5512, 0.6983, 0.8315], ["N", 0.2629, 0.1771, 0.8753], ["Si", 0.5567, 0.2188, 0.8092], ["Si", 0.7707, 0.7464, 0.5311], ["N", 0.3173, 0.2377, 0.5607], ["N", 0.8798, 0.9119, 0.7717], ["N", 0.2969, 0.2546, 0.6397], ["Si", 0.9845, 0.2396, 0.9246], ["N", 0.9625, 0.1509, 0.7684], ["N", 0.9727, 0.3765, 0.6203], ["Si", 0.9992, 0.6424, 0.8017], ["Si", 0.4974, 0.4696, 0.5865], ["N", 0.6725, 0.282, 0.8323], ["Si", 0.2975, 0.5535, 0.9], ["Si", 0.3849, 0.1163, 0.5475], ["N", 0.2162, 0.0324, 0.9491], ["Si", 0.5201, 0.171, 0.8973], ["N", 0.0533, 0.6048, 0.5848]]}, "definitions": "The barrier for holes is the channel's valence edge less the insulator's, and that for electrons is the insulator's conduction edge less the channel's. By our own rule, the glass's valence edge passes over one filled level for every 20 anions, which in oxides usually puts it 0.2 to 0.7 eV under the highest, and with nitrogen can put it further. Its conduction edge passes over up to as many empty levels that are spread over fewer than ten atoms.", "run_times": ["r²SCAN and HSE06 on the channel's crystal in our DFT code (8 atoms): 91 s on 16 vCPUs (AMD EPYC).", "melt, quench and vibrations of the glass with PET-MAD, 6 runs (131 atoms): 1,105 to 1,220 s each on 4 vCPUs (Intel Xeon).", "r²SCAN relaxation of the glass in our DFT code, 6 runs (131 atoms): 86 to 969 s each on 16 vCPUs (AMD EPYC, Intel Xeon).", "levels of the glass in our DFT code, once with HSE06 and twice with dielectric-dependent PBE0, 6 runs (131 atoms): 149 to 343 s each on 16 vCPUs (AMD EPYC, Intel Xeon).", "melt and quench of the insulator on the channel with PET-MAD, 10 runs (280 atoms): 1,093 to 2,059 s each on 16 vCPUs (AMD EPYC).", "r²SCAN relaxation of the stack in our DFT code, 10 runs (280 atoms): 195 to 522 s each on 16 vCPUs (AMD EPYC, Intel Xeon)."]}